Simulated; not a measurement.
{"formula": "KYP4O12", "space_group": "C2/c", "property": "electric field gradients and quadrupole couplings", "method": {"name": "r²SCAN", "program": "dft", "known_error": "In our tests on 74 crystals, 83 quadrupole couplings of various elements lay typically 10% from the measured ones, and within 25% four times in five, though small ones can be far off."}, "notes": ["The gradients are for atoms at rest. Vzz is the tensor's principal value of largest size. A coupling is the size of eQVzz/h, for the isotope's tabulated quadrupole moment Q (Stone, IAEA, INDC(NDS)-0833, 2021). A site's number counts its element's sites in the structure's order.", "The remaining notes are on the crystal's structure and ground state.", "The gap in r²SCAN is typically 20 to 30% too narrow, by our tests."], "caution": "Some of these results are doubtful; see the notes after them.", "values": {"sites": {"K": {"Vzz_1e21_V_per_m2": -1.43, "asymmetry": 0.34, "Vzz_axis": "along b", "isotope": "39K", "quadrupole_coupling_size_MHz": 2.08, "highest_NQR_line_MHz": 1.06}, "Y": {"Vzz_1e21_V_per_m2": -1.62, "asymmetry": 0.95}, "P1": {"Vzz_1e21_V_per_m2": -7.41, "asymmetry": 0.67}, "P2": {"Vzz_1e21_V_per_m2": -7.95, "asymmetry": 0.6}, "O1": {"Vzz_1e21_V_per_m2": 8.54, "asymmetry": 0.12, "isotope": "17O", "quadrupole_coupling_size_MHz": 5.29, "highest_NQR_line_MHz": 1.58}, "O2": {"Vzz_1e21_V_per_m2": 13.5, "asymmetry": 0.25, "isotope": "17O", "quadrupole_coupling_size_MHz": 8.38, "highest_NQR_line_MHz": 2.48}, "O3": {"Vzz_1e21_V_per_m2": 13.7, "asymmetry": 0.44, "isotope": "17O", "quadrupole_coupling_size_MHz": 8.5, "highest_NQR_line_MHz": 2.46}, "O4": {"Vzz_1e21_V_per_m2": 8.64, "asymmetry": 0.34, "isotope": "17O", "quadrupole_coupling_size_MHz": 5.35, "highest_NQR_line_MHz": 1.57}, "O5": {"Vzz_1e21_V_per_m2": 8.67, "asymmetry": 0.36, "isotope": "17O", "quadrupole_coupling_size_MHz": 5.37, "highest_NQR_line_MHz": 1.57}, "O6": {"Vzz_1e21_V_per_m2": 8.74, "asymmetry": 0.21, "isotope": "17O", "quadrupole_coupling_size_MHz": 5.41, "highest_NQR_line_MHz": 1.61}}}, "structure": {"cell": {"a": 7.815, "b": 12.323, "c": 10.442, "beta": 111.01}, "sites": [["K", "4e", 0, 0.1838, 0.25], ["Y", "4e", 0, 0.8807, 0.25], ["P", "8f", 0.0426, 0.3283, 0.9977], ["P", "8f", 0.2192, 0.4767, 0.4397], ["O", "8f", 0.057, 0.242, 0.6008], ["O", "8f", 0.0681, 0.4288, 0.9109], ["O", "8f", 0.098, 0.3708, 0.4322], ["O", "8f", 0.1459, 0.011, 0.4177], ["O", "8f", 0.2129, 0.2998, 0.1144], ["O", "8f", 0.2196, 0.0282, 0.6786]], "relaxed_in": "r²SCAN", "starting_structure": "a measured one from the Crystallography Open Database"}, "ground_state": {"method": "r²SCAN", "program": "dft", "energy_above_hull_meV_per_atom": 0, "magnetic_order": "none"}, "notes_on_the_results": {"notes": ["Where the asymmetry is near 1, Vzz's sign and axis say little."]}, "run_times": {"this_property": ["r²SCAN single point with electric field gradients (36 atoms, 100 k-points): 13 s on 16 vCPUs (AMD EPYC)."]}}